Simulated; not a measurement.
{"property": "core-level binding energies and their shifts (XPS)", "surface": "α-cristobalite SiO₂(101) with 4.9 single silanols per nm²", "species": "What this step leaves on the surface.", "step": "Ligand swap with a co-reactant, on α-cristobalite SiO₂(101) with 4.9 single silanols per nm²: first GaCl₃ monomer binds at O–H and loses Cl as HCl; and in this step Sb(SiMe₃)₃ binds to the grafted group, whose Cl leaves with one SiMe₃", "equation": "O–GaCl₂* + Sb(SiMe₃)₃ → O–GaCl(Sb(SiMe₃)₂)* + SiMe₃Cl", "notation": "A star marks what is bound to the surface. The atoms before a grafted atom count the surface's hydrogens that its ligands have taken, and it may be bonded to more. SiMe₃ is trimethylsilyl.", "molecules": ["GaCl₃, gallium trichloride", "Sb(SiMe₃)₃, tris(trimethylsilyl)antimony"], "structure_from": "r²SCAN+rVV10 in our DFT code relaxed it, after a search with a learned potential. In that functional the step's energy is -1.01 eV, where a negative one is downhill. That doesn't show that the step occurs, and the product may have lower forms.", "series": ["Core levels after a step on α-cristobalite SiO₂(101) with 4.9 single silanols per nm²: first MCl₃ binds at O–H and loses Cl as HCl; and in this step Sb(SiMe₃)₃ binds to the grafted group, whose Cl leaves with one SiMe₃, changing the central atom M", "Core levels after a step on α-cristobalite SiO₂(101) with 4.9 single silanols per nm²: first GaCl₃ monomer binds at O–H and loses Cl as HCl; and in this step a molecule binds to the grafted group, whose Cl leaves with one SiMe₃, changing the molecule"], "slab": "The slab was cut from the bulk crystal, with two sheets of tetrahedra. Its lowest layers are held at the bulk's places, and their cut bonds are capped with H. Its top was annealed with the learned potential PET-MAD-S 1.6, and r²SCAN+rVV10 then chose among several forms. Here its cell has 64 O, 34 Si, 33 H, Ga, Cl, Sb and 6 C in all, on 1.63 nm², which makes 0.61 of the added species per nm².", "definition": "A binding energy is the energy that takes one electron out of that atom's core shell, with the other electrons relaxed and the nuclei held, as in the main line of an X-ray photoelectron spectrum (XPS). It counts from the clean face's vacuum level, with the substrate's own lines held where they are on the clean face, as spectra are aligned in practice. A measured spectrum counts from the sample's Fermi level, and so lies several eV lower, so it's the distances between the lines here, the substrate's included, that compare with one. A shift is this line less the other, so that a positive one is a higher binding energy. Its initial-state part is the change in the depth of the shell's Kohn–Sham level without a hole, and its final-state part is the rest, which is negative where the hole is better screened. Satellites, multiplets and vibrations are left out.", "method": "Plane-wave PAW DFT in VASP 6.6.1, in r²SCAN, HSE06 and PBEsol, all on that one structure, with a cutoff of 450 eV, real-space projectors, Gaussian smearing of 0.05 eV, the Γ point, and the Coulomb kernel cut off across the vacuum. The PAW files are O, Si_GW, H, Ga_d, Cl_GW, Sb_d_GW and C. Each energy is the difference of two self-consistent total energies, with and without the hole (ΔSCF). The hole is spherical and has no spin, and the rest of the core is frozen. The runs have no spin. The electron leaves the slab. Our own classical correction turns the thin slab, with a hole in every cell, into a thick solid with one hole. It treats the hole as a charge in a layered dielectric (after Komsa and Pasquarello, Phys. Rev. Lett. 110, 095505, 2013), whose permittivity is the slab's own answer to a field in r²SCAN. With a hole the bands' fillings are held, with few or no empty bands, so VASP's warnings of too few bands and of their order are expected. The energy is minimised until a step gains under 3 meV, or for at most 16 steps (twice, if those still gain over 30), in PBEsol from the ground state's orbitals, and then in each other functional from the last one's. That aims at the state which grows out of the ground state, though where the hole pulls an empty level down, electrons can drift into it. Charges are Bader's, from critic2, and count the hole's own. They're only a rough guide to a shift, since a hole makes its atom's basin swell, and the border between two atoms of one element moves easily. So a species' gain of Bader electrons overstates what the hole draws from the slab, most of all where its atom is bonded to the surface. A bond here is a distance within about 0.4 Å of the sum of two covalent radii. For H that is 0.3 Å, so a line's fragment may be named without an H that bridges to the surface.", "scale": "The calculation gives only differences, so each functional is made to match one measured line of each element, which no shift depends on: Ga 2p3/2 at 1116.4 eV from the Fermi level in gallium (as given by the X-Ray Data Booklet), with HSE06 made to match r²SCAN on GaMe3 gas instead; Sb 3d5/2 at 528.2 eV from the Fermi level in antimony (as given by the X-Ray Data Booklet), with HSE06 made to match r²SCAN on SbH3 gas instead; Si 2p3/2 at 107.1 eV in SiH4 gas (our estimate from the 107.3 eV that Ozaki et al., 2016 give for Si 2p, which we take for the doublet's centre); Cl 2p3/2 at 207.39 eV in HCl gas (as given by Beach, 1985); C 1s at 290.84 eV in CH4 gas (as given by Wang and Chong, 2025); O 1s at 539.9 eV in H2O gas (as given by Ozaki et al., 2016). ", "known_errors": "Our lab check was on OH, water and small molecules on oxides, half of them on TiO₂. r²SCAN missed 14 measured shifts between two lines of one element in one sample by 0.30 eV on average, or 11% of their mean size (HSE06 by 0.31 eV and PBEsol by 0.29 eV), and by 1.1 at most, and had the right sign in 14 of the 14 of 0.2 eV or more. It missed 4 distances between lines of unlike elements by 0.34 eV on average, or 0.16% (HSE06 by 0.26 eV and PBEsol by 0.53 eV), and by 0.5 at most. That met our own marks. It had no case like this one, with such a species on this sort of substrate, so these values' errors may be larger. The scale of Ga and Sb is set in a metallic crystal, and carries over to other materials less well. On such scales r²SCAN's binding energies of gases were off from measurements by -0.1 to +0.1 eV for Sn, -1.2 to -0.3 eV for Ti, -1.1 to -0.3 eV for Cr, +0.3 to +0.4 eV for Fe and +0.2 to +0.9 eV for Co (at most 0.3%), and no other element was tested. A distance between such a line and another element's has that error too, and shifts between like compounds should be surer. On the molecules by which we chose the PAW files, r²SCAN's shifts differed on average from those of all-electron PySCF, whose whole core relaxes, by 0.04 eV for Ga (2%; 4 molecules; 0.29 eV in the final-state part alone), 0.01 eV for Sb (0%; 3 molecules; 0.03 eV in the final-state part alone), 0.18 eV for Si (7%; 6 molecules; 0.11 eV in the final-state part alone), 0.09 eV for Cl (3%; 7 molecules; 0.03 eV in the final-state part alone), 0.05 eV for C (1%; 10 molecules; 0.03 eV in the final-state part alone) and 0.03 eV for O (2%; 8 molecules; 0.05 eV in the final-state part alone). In tests on a few insulators and semiconductors, a line moved by 0.03 eV on average and 0.16 at most with the holes twice as far apart, at the same coverage (21 holes, in PBEsol); by 0.03 eV on average and 0.10 at most with a thicker slab (9 holes, in PBEsol); by 0.01 eV on average and 0.08 at most with a finer k-mesh (15 holes, in PBEsol); by 0.03 eV on average and 0.13 at most with a cutoff of 600 eV and exact projectors (9 holes, in r²SCAN). Between our thin slabs of one compound, the distance of the substrate's own lines from each other varies by up to about 0.4 eV (0.7 in SrTiO₃). No shift of a surface species from a free molecule was checked against measurements, and such a one also has the error of the face's vacuum level. The lines are for this coverage, and include the field of the species in the other cells. In three PBEsol tests outside metals, a quarter of the coverage moved a line by 0.14 to 0.37 eV, or 14 to 27% of the species' change to the vacuum level. A line also depends on its structure: bonds 0.02 Å shorter moved one molecule's Hf 4f by 0.22 eV.", "substrate": {"about": "Its own lines are of a hole on one atom near the clean slab's middle, which is only 4 Å under its outermost atoms, moved by their initial-state shifts to the mean of that element's atoms there.", "binding_energy_eV": {"Si 2p3/2": {"r²SCAN": 108.64, "HSE06": 108.69, "PBEsol": 108.4}, "O 1s": {"r²SCAN": 537.97, "HSE06": 537.95, "PBEsol": 537.94}}, "electronic_permittivity_in_the_slab's_middle_in_r²SCAN": 2.2, "change_of_the_vacuum_level_from_the_clean_face's_in_r²SCAN_eV": -0.47}, "lines": [{"line": "Ga 2p3/2", "atom": "Ga1", "which_is": "Ga in C6H18ClGaSbSi2, bonded to Cl and Sb, and to 2 O of the surface", "atoms_like_it_with_itself": 1, "bond_lengths_ang": {"Cl": [2.2], "Sb": [2.56], "surface O": [1.82, 2.13]}, "height_over_the_clean_face's_outermost_heavy_atom_ang": 0.9, "doubt": "Its energy was slow to settle, probably as electrons drifted into a level that the hole pulls down. So every functional's value may include some or all of that transfer, and a measured line may be split, or lie higher. ", "binding_energy_eV": {"r²SCAN": 1123.46, "HSE06": 1123.53, "PBEsol": 1123.3}, "in_r²SCAN": {"bader_charge_without_and_with_the_hole_e": [1.28, 1.45], "species'_gain_of_bader_electrons_with_the_hole": 0.2, "correction_for_the_hole's_images_already_included_eV": 2.26}}, {"line": "Sb 3d5/2", "atom": "Sb2", "which_is": "Sb in C6H18ClGaSbSi2, bonded to Ga and 2 Si", "atoms_like_it_with_itself": 1, "bond_lengths_ang": {"Ga": [2.56], "Si": [2.59, 2.61]}, "height_over_the_clean_face's_outermost_heavy_atom_ang": 2.3, "doubt": "Its energy was slow to settle, probably as electrons drifted into a level that the hole pulls down. So every functional's value may include some or all of that transfer, and a measured line may be split, or lie higher. ", "binding_energy_eV": {"r²SCAN": 533.36, "HSE06": 533.38, "PBEsol": 533.44}, "shifts": [{"from": "free Sb(SiMe3)3's Sb bonded to 3 Si", "eV": {"r²SCAN": 0.41, "HSE06": 0.39, "PBEsol": 0.39}, "initial-state_part_in_r²SCAN_eV": 1.02, "final-state_part_in_r²SCAN_eV": -0.61}], "in_r²SCAN": {"bader_charge_without_and_with_the_hole_e": [-0.44, -0.61], "species'_gain_of_bader_electrons_with_the_hole": 0.15, "correction_for_the_hole's_images_already_included_eV": 2.32}}, {"line": "Si 2p3/2", "atom": "Si3", "which_is": "Si in C6H18ClGaSbSi2, bonded to 3 C and Sb", "atoms_like_it_with_itself": 2, "bond_lengths_ang": {"C": [1.86, 1.87, 1.87], "Sb": [2.61]}, "height_over_the_clean_face's_outermost_heavy_atom_ang": 2.6, "doubt": "Its energy was slow to settle, probably as electrons drifted into a level that the hole pulls down. So every functional's value may include some or all of that transfer, and a measured line may be split, or lie higher. ", "binding_energy_eV": {"r²SCAN": 105.49, "HSE06": 105.51, "PBEsol": 105.56}, "shifts": [{"from": "the substrate's own line", "eV": {"r²SCAN": -3.16, "HSE06": -3.18, "PBEsol": -2.84}, "initial-state_part_in_r²SCAN_eV": -2.05, "final-state_part_in_r²SCAN_eV": -1.11}, {"from": "free Sb(SiMe3)3's Si bonded to 3 C and Sb", "eV": {"r²SCAN": 0.14, "HSE06": 0.13, "PBEsol": 0.16}, "initial-state_part_in_r²SCAN_eV": 0.63, "final-state_part_in_r²SCAN_eV": -0.49}], "in_r²SCAN": {"bader_charge_without_and_with_the_hole_e": [2.3, 1.26], "species'_gain_of_bader_electrons_with_the_hole": 0.09, "correction_for_the_hole's_images_already_included_eV": 2.32}}, {"line": "Cl 2p3/2", "atom": "Cl4", "which_is": "Cl in C6H18ClGaSbSi2, bonded to Ga", "atoms_like_it_with_itself": 1, "bond_lengths_ang": {"Ga": [2.2]}, "hydrogen_bonds": ["accepted from O, 2.18 Å from the H"], "height_over_the_clean_face's_outermost_heavy_atom_ang": 1.8, "doubt": "Its energy was slow to settle, probably as electrons drifted into a level that the hole pulls down. So every functional's value may include some or all of that transfer, and a measured line may be split, or lie higher. ", "binding_energy_eV": {"r²SCAN": 204.54, "HSE06": 204.52, "PBEsol": 204.56}, "in_r²SCAN": {"bader_charge_without_and_with_the_hole_e": [-0.62, 0.08], "species'_gain_of_bader_electrons_with_the_hole": 0.13, "correction_for_the_hole's_images_already_included_eV": 2.27}}, {"line": "C 1s", "atom": "C5", "which_is": "C in C6H18ClGaSbSi2, bonded to 3 H and Si", "atoms_like_it_with_itself": 6, "bond_lengths_ang": {"H": [1.09, 1.09, 1.09], "Si": [1.87]}, "height_over_the_clean_face's_outermost_heavy_atom_ang": 3.9, "doubt": "Its energy was slow to settle, probably as electrons drifted into a level that the hole pulls down. So every functional's value may include some or all of that transfer, and a measured line may be split, or lie higher. ", "binding_energy_eV": {"r²SCAN": 289.61, "HSE06": 289.62, "PBEsol": 289.66}, "shifts": [{"from": "free Sb(SiMe3)3's C bonded to 3 H and Si", "eV": {"r²SCAN": 0.09, "HSE06": 0.08, "PBEsol": 0.09}, "initial-state_part_in_r²SCAN_eV": 0.5, "final-state_part_in_r²SCAN_eV": -0.41}], "in_r²SCAN": {"bader_charge_without_and_with_the_hole_e": [-0.62, -1.38], "species'_gain_of_bader_electrons_with_the_hole": 0.08, "range_of_the_like_atoms'_initial-state_shifts_from_this_one_eV": [-0.3, 0.07], "correction_for_the_hole's_images_already_included_eV": 2.42}}, {"line": "O 1s", "atom": "O6", "which_is": "surface O bonded to H and Si, and to Ga of the species", "atoms_like_it_with_itself": 1, "bond_lengths_ang": {"H": [0.98], "Si": [1.68], "species Ga": [2.13]}, "hydrogen_bonds": ["donated to O, 2.13 Å from the H"], "height_over_the_clean_face's_outermost_heavy_atom_ang": -0.1, "doubt": "Its energy was slow to settle, probably as electrons drifted into a level that the hole pulls down. So every functional's value may include some or all of that transfer, and a measured line may be split, or lie higher. ", "binding_energy_eV": {"r²SCAN": 539.19, "HSE06": 539.19, "PBEsol": 539.09}, "shifts": [{"from": "the substrate's own line", "eV": {"r²SCAN": 1.22, "HSE06": 1.24, "PBEsol": 1.15}, "initial-state_part_in_r²SCAN_eV": 1.4, "final-state_part_in_r²SCAN_eV": -0.18}], "in_r²SCAN": {"bader_charge_without_and_with_the_hole_e": [-1.46, -0.91], "correction_for_the_hole's_images_already_included_eV": 2.17}}, {"line": "O 1s", "atom": "O7", "which_is": "surface O bonded to Si, and to Ga of the species", "atoms_like_it_with_itself": 1, "bond_lengths_ang": {"Si": [1.6], "species Ga": [1.82]}, "height_over_the_clean_face's_outermost_heavy_atom_ang": -0.4, "doubt": "Its energy was slow to settle, probably as electrons drifted into a level that the hole pulls down. So every functional's value may include some or all of that transfer, and a measured line may be split, or lie higher. ", "binding_energy_eV": {"r²SCAN": 536.44, "HSE06": 536.4, "PBEsol": 536.48}, "shifts": [{"from": "the substrate's own line", "eV": {"r²SCAN": -1.53, "HSE06": -1.55, "PBEsol": -1.46}, "initial-state_part_in_r²SCAN_eV": -0.76, "final-state_part_in_r²SCAN_eV": -0.77}], "in_r²SCAN": {"bader_charge_without_and_with_the_hole_e": [-1.48, -0.85], "correction_for_the_hole's_images_already_included_eV": 2.17}}], "agreement_of_the_functionals": {"shifts_whose_sign_they_agree_on": 5, "shifts_whose_sign_they_disagree_on": 0, "other_shifts_within_0.1_eV_of_zero_in_one_or_more": 1, "their_mean_span": "0.10 eV, or 9% of the shifts' mean size"}, "clean_face's_top_atoms'_binding_energies_in_r²SCAN_eV": ["O bonded to H and Si, 0.3 Å deep: 538.52", "Si bonded to 4 O, 1.4 Å deep: 108.74", "O bonded to 2 Si, 1.3 Å deep: 538.13", "Si bonded to 4 O, 1.8 Å deep: 108.64", "O bonded to 2 Si, 1.9 Å deep: 538.04", "Si bonded to 4 O, 2.3 Å deep: 108.73", "O bonded to 2 Si, 2.9 Å deep: 537.98", "Si bonded to 4 O, 2.9 Å deep: 108.63"], "structure": {"about": "In Å, with z along the outward normal. The atoms with lines are numbered, and the rest of the species and the slab's nearest atoms follow.", "cell_ang": [[12.857, 0.0, 0.0], [-2.052, 12.692, 0.0], [0.0, 0.0, 25.0]], "atoms": ["Ga1 0.00 0.00 0.00", "Sb2 -0.03 -2.19 1.33", "Si3 -2.59 -1.87 1.72", "Cl4 0.19 2.03 0.84", "C5 2.61 -0.42 3.02", "O6 1.88 0.10 -1.01", "O7 -1.27 0.12 -1.30", "Si 0.94 -1.12 3.48", "C 1.14 -2.52 4.71", "C -0.14 0.22 4.21", "H 3.11 -0.03 3.91", "H 3.26 -1.17 2.57", "H 2.51 0.41 2.31", "H 0.17 -2.96 4.97", "H 1.78 -3.31 4.33", "H 1.58 -2.14 5.64", "H 0.35 0.62 5.10", "H -0.28 1.04 3.51", "H -1.12 -0.16 4.50", "C -3.09 -0.06 1.70", "C -3.48 -2.78 0.36", "C -2.97 -2.64 3.38", "H -2.95 0.37 0.71", "H -4.15 0.01 1.95", "H -2.53 0.54 2.42", "H -4.57 -2.66 0.48", "H -3.23 -2.40 -0.63", "H -3.25 -3.85 0.39", "H -4.05 -2.60 3.57", "H -2.46 -2.13 4.20", "H -2.67 -3.70 3.40", "H 2.23 -0.81 -1.02", "Si -1.55 -0.60 -2.70", "Si 2.23 0.97 -2.40", "H -1.32 3.05 -0.35", "O -1.04 0.42 -3.88", "O 2.47 -0.16 -3.52", "O 0.91 1.83 -2.70", "O -3.51 -6.09 -0.92", "O -0.75 -2.01 -2.81", "O -3.10 -0.98 -2.97", "H 1.65 -3.16 -0.59", "O -6.97 -2.83 -0.82", "O 3.50 1.95 -2.24", "O -1.90 -4.37 -2.25", "O 2.21 -2.91 -1.35", "Si -3.19 -5.35 -2.33", "O -1.96 3.59 -0.86", "O -5.63 -1.12 -2.25", "H -7.27 -3.75 -0.77", "O -4.49 -4.47 -2.68", "Si -0.29 1.84 -3.81", "H -3.20 -7.00 -0.82", "H -4.13 3.24 -0.93", "O 4.64 -1.34 -2.65"]}, "run_times": ["the ground state of a slab in VASP, in PBEsol and then r²SCAN and then HSE06, with its answer to a field (140 atoms): 3,832 s on 16 vCPUs (AMD EPYC).", "a core hole of a slab in VASP, in PBEsol and then r²SCAN and then HSE06, 7 runs (140 atoms): 2,045 to 3,147 s each on 16 vCPUs (AMD EPYC, Intel Xeon)."]}